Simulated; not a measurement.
{"formula": "Li2NpSnCl8", "space_group": "P-1", "property": "electric field gradients and quadrupole couplings", "method": {"name": "r²SCAN+U (U = 1 eV on Np)", "program": "dft", "known_error": "In our tests on 74 crystals, none a known magnet or with a U, 83 quadrupole couplings lay typically 10% from the measured ones, but small ones can be far off, and in four salts with nearly degenerate d orbitals Fe's Mössbauer splittings were mostly 1.6 to 3 times too large."}, "notes": ["The gradients are for atoms at rest. Vzz is the tensor's principal value of largest size. A coupling is the size of eQVzz/h, for the isotope's tabulated quadrupole moment Q (Stone, IAEA, INDC(NDS)-0833, 2021). A site's number counts its element's sites in the structure's order.", "Spin–orbit coupling is left out, which can move the gradients at and beside Np and Sn. In our tests it moved some heavy elements' by next to nothing, and Bi's in Bi₂Se₃ by over half.", "The gradients are those of the magnetic state, whose order, uneven filling of the orbitals or slight distortion can give a site a gradient or an asymmetry that the structure's symmetry forbids. Where it makes a site's atoms differ, the largest is given. An NQR line leaves out the hyperfine field of that order, which would split it.", "The remaining notes are on the crystal's structure and ground state.", "The ground state's moments on neptunium are the spins alone, without the orbital moments that spin–orbit coupling brings. The real moments on neptunium, and their order, may be quite different, or they may vanish.", "r²SCAN+U can choose the wrong magnetic order, or give one to a crystal that really has none."], "caution": "The crystal's structure or ground state is in some doubt; see the notes after the results.", "structure": {"cell": {"a": 6.459, "b": 6.634, "c": 8.456, "alpha": 72.45, "beta": 89.97, "gamma": 78.84}, "sites": [["Li", "2i", 0.4559, 0.3595, 0.6751], ["Np", "1a", 0, 0, 0], ["Sn", "1b", 0, 0, 0.5], ["Cl", "2i", 0.1144, 0.2259, 0.1771], ["Cl", "2i", 0.1135, 0.2437, 0.7117], ["Cl", "2i", 0.3712, 0.7517, 0.0557], ["Cl", "2i", 0.3981, 0.7353, 0.5527]], "relaxed_in": "r²SCAN+U (U = 1 eV on Np)", "starting_structure": "a calculated one from the Alexandria database"}, "values": {"sites": {"Li": {"Vzz_1e21_V_per_m2": 0.075, "asymmetry": 0.21, "isotope": "7Li", "quadrupole_coupling_size_MHz": 0.073, "highest_NQR_line_MHz": 0.037}, "Np": {"Vzz_1e21_V_per_m2": null}, "Sn": {"Vzz_1e21_V_per_m2": -9.25, "asymmetry": 0.75}, "Cl1": {"Vzz_1e21_V_per_m2": -6.59, "asymmetry": 0.7, "Vzz_axis": "at 89° to its shortest bond (to Np)", "isotope": "35Cl", "quadrupole_coupling_size_MHz": 13.0, "highest_NQR_line_MHz": 7.03}, "Cl2": {"Vzz_1e21_V_per_m2": -6.14, "asymmetry": 0.29, "Vzz_axis": "at 62° to its shortest bond (to Li)", "isotope": "35Cl", "quadrupole_coupling_size_MHz": 12.1, "highest_NQR_line_MHz": 6.15}, "Cl3": {"Vzz_1e21_V_per_m2": 5.62, "asymmetry": 0.51, "Vzz_axis": "towards a neighbouring Np", "isotope": "35Cl", "quadrupole_coupling_size_MHz": 11.1, "highest_NQR_line_MHz": 5.79}, "Cl4": {"Vzz_1e21_V_per_m2": 5.9, "asymmetry": 0.31, "Vzz_axis": "at 53° to its shortest bond (to Li)", "isotope": "35Cl", "quadrupole_coupling_size_MHz": 11.6, "highest_NQR_line_MHz": 5.92}}}, "ground_state": {"method": "r²SCAN+U", "program": "dft", "energy_above_hull_meV_per_atom": 85, "magnetic_order": "ferromagnetic", "kind_of_order_is_decided_in_this_method": false}, "notes_on_the_results": {"notes": ["In 10²¹ V/m², Vzz comes out as +20.1 (asymmetry 0.18) at Np. That isn't given as a value, since the f shell may be partly filled, and this calculation can't be relied on for which of its orbitals are filled.", "By Löwdin's projections, Cl1's p orbital along the axis of Vzz holds 1.86 electrons, and the two across it 1.74 each on average; Cl2's p orbital along the axis of Vzz holds 1.89 electrons, and the two across it 1.77 each on average; Cl4's p orbital along the axis of Vzz holds 1.79 electrons, and the two across it 1.93 each on average. These counts move charge from anions to cations, so they compare only between sites with like neighbours, and to about 0.03 electron. In our tests an imbalance of under 0.2 electron followed the gradient poorly.", "The remaining notes are on the crystal's structure and ground state.", "The magnetic order is undecided, since the lowest states are too close to rank with confidence.", "The gap depends on the order: in r²SCAN+U and on the same k-points, another state, with opposed spins and no net moment, has a gap that is 0.06 eV wider.", "The electrons with a U may settle in several states, and this is the lowest that a search found in this cell."]}, "run_times": {"this_property": ["r²SCAN+U single point with electric field gradients (12 atoms, 120 k-points, spin-polarised): 64 s on 16 vCPUs (Intel Xeon).", "r²SCAN+U single point (12 atoms, 120 k-points, spin-polarised): 84 s on 16 vCPUs (Intel Xeon).", "Together these used 39 vCPU-minutes."]}}